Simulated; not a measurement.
{"formula": "La3Pd4Ge4", "space_group": "Immm", "property": "plasma frequency and Fermi velocity", "method": {"name": "r²SCAN", "program": "The DFT code and BoltzTraP2 26.3.1", "known_error": "In our tests on 28 metals, its plasma frequencies missed the measured ones by 13% in the median and were mostly too high, most of all in the magnets Fe and FeSn, at 1.7 and 2.6 times the measured."}, "notes": ["BoltzTraP2 interpolated the bands from 1056 irreducible k-points. The sums over the Fermi surface are at 300 K, without spin–orbit coupling. The plasma frequency is Drude's, unscreened. All electrons are taken to have one mean free path λ, which isn't calculated. Correlations that make electrons heavier are left out."], "structure": {"cell": {"a": 4.252, "b": 4.399, "c": 25.158}, "sites": [["La", "2a", 0, 0, 0], ["La", "4j", 0.5, 0, 0.3518], ["Pd", "4i", 0, 0, 0.2495], ["Pd", "4j", 0.5, 0, 0.0975], ["Ge", "4i", 0, 0, 0.45], ["Ge", "4j", 0.5, 0, 0.1971]], "relaxed_in": "r²SCAN", "starting_structure": "a calculated one from the Materials Project"}, "values": {"plasma_frequency_eV": 3.38, "rms_fermi_velocity_1e5_m_per_s": 3.73, "resistivity_times_mean_free_path_1e-16_ohm_m2": 18.0, "lowest_plasma_frequency_eV": 2.56, "highest_plasma_frequency_eV": 3.99, "resistivity_times_mean_free_path_along_best_axis_1e-16_ohm_m2": 12.6, "resistivity_times_mean_free_path_along_worst_axis_1e-16_ohm_m2": 32.2}, "ground_state": {"method": "r²SCAN", "program": "dft", "energy_above_hull_meV_per_atom": 0, "magnetic_order": "none"}, "notes_on_the_results": {"notes": ["The plasma frequency is 3.99 eV along a, 3.44 along b and 2.56 along c, with a root mean square of 3.38.", "The resistivity times λ is 12.6 × 10⁻¹⁶ Ω m² along a, 17.9 along b and 32.2 along c, with a harmonic mean of 18.0."]}, "run_times": {"this_property": ["r²SCAN single point with band energies, 7 runs (11 atoms, 200 k-points): from 10 s (bands at 75 k-points) to 52 s (bands at 1,056 k-points) on 16 vCPUs (AMD EPYC), summing to 2.8 min.", "BoltzTraP2, band interpolation and Boltzmann transport, 4 runs (11 atoms, 8 bands): from 4 s (75 irreducible k-points) to 10 s (1,056 irreducible k-points) on 4 vCPUs (AMD EPYC), summing to 24 s.", "Together these used 47 vCPU-minutes."]}}